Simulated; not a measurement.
{"formula": "Zn2MnCl6", "space_group": "C2/c", "property": "band gap", "method": {"name": "HSE06, without phonons or spin–orbit coupling", "program": "dft"}, "notes": ["Whether the gap is direct is judged in the zone of the magnetic cell, which is twice as large as the crystal's primitive cell and folds its bands.", "Excitations within a partly filled d shell can absorb light far below this gap.", "The remaining notes are on the crystal's structure and ground state.", "r²SCAN+U+rVV10 can choose the wrong magnetic order, or give one to a crystal that really has none."], "caution": "The crystal's structure or ground state is in some doubt; see the notes after the results.", "structure": {"cell": {"a": 11.993, "b": 10.929, "c": 6.439, "beta": 100.22}, "sites": [["Zn", "8f", 0.188, 0.0832, 0.3145], ["Mn", "4e", 0, 0.3949, 0.25], ["Cl", "8f", 0.1158, 0.4221, 0.6224], ["Cl", "8f", 0.1285, 0.2503, 0.1241], ["Cl", "8f", 0.1257, 0.0863, 0.6255]], "relaxed_in": "r²SCAN+U+rVV10 (U = 1.7 eV on Mn)", "starting_structure": "a calculated one from the Alexandria database"}, "values": {"band_gap_eV": 4.95, "gap_type": "direct", "least_direct_gap_eV": 4.95, "sizes_of_the_largest_moments_within_atomic_spheres_μB": {"Mn": 4.45}}, "ground_state": {"method": "r²SCAN+U+rVV10", "program": "dft", "energy_above_hull_meV_per_atom": 19, "band_gap_eV": 4.08, "magnetic_order": "antiferromagnetic"}, "notes_on_the_results": {"notes": ["The remaining notes are on the crystal's structure and ground state.", "The crystal's relaxation moved far from the starting structure."], "on_the_method": {"known_error": "We have no test on such salts of divalent manganese, and in our tests on ten ionic halides without moments, to which it gave 4 to 6 eV, HSE06 was 1.1 to 2.6 eV narrower than the measured band gap."}}, "run_times": {"this_property": ["HSE06 single point with band energies (36 atoms, 6 k-points, bands at 7 k-points, spin-polarised): 2.0 min on 32 vCPUs (Intel Xeon)."]}}